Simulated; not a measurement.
{"formula": "Cu2CoSnS4", "space_group": "I-42m", "property": "relaxed structure and ground state", "method": {"name": "PBEsol", "program": "dft", "in_general": "The crystal is relaxed with density functional theory in a plane-wave PAW code, using PBEsol, a GGA functional, with spin. DFT starts from a learned potential's guess (PET-MAD or PET-OMat) where that lies near the starting structure, and from the starting structure too where the guess goes far. A few collinear magnetic orders are tried wherever a moment survives, and the relaxation keeps the starting symmetry unless such an order lowers it. All this is at 0 K, for perfectly ordered crystals, without zero-point energy, spin–orbit coupling, a Hubbard U or long-range dispersion forces.", "caveats": ["The ground state's runs didn't search the filling of the open d or f shell, so a state of lower energy, perhaps with a gap, may have been missed."]}, "caution": "Some of these results are doubtful; see the notes after them.", "structure": {"cell": {"a": 5.325, "c": 10.482}, "sites": [["Cu", "4d", 0, 0.5, 0.25], ["Co", "2a", 0, 0, 0], ["Sn", "2b", 0, 0, 0.5], ["S", "8i", 0.2275, 0.2275, 0.132]], "relaxed_in": "PBEsol", "starting_structure": "a measured one from the Crystallography Open Database", "before_relaxation": {"space_group": "I-42m", "cell": {"a": 5.396, "c": 10.789}, "sites": [["Cu", "4d", 0, 0.5, 0.25], ["Co", "2a", 0, 0, 0], ["Sn", "2b", 0, 0, 0.5], ["S", "8i", 0.2421, 0.2421, 0.1332]]}}, "values": {"volume_Å3_per_atom": 18.58, "density_g_per_cm3": 4.84, "formation_energy_eV_per_atom": -0.338, "band_gap_eV": 0.0, "magnetic_order": "antiferromagnetic", "net_spin_moment_μB_per_formula_unit": 0.0, "largest_atomic_spin_moment_μB": 1.75}, "measured": ["Measured at an unlisted temperature: a = 5.396 Å and c = 10.789 Å (Gulay et al., Journal of Alloys and Compounds 377, 306, 2004; COD 1533607). The relaxed volume is 5.4% smaller. In the measured cell, the relaxed fractional coordinates put every atom within 0.12 Å of its measured place. One Co atom's 4 nearest S in the measured crystal lie at a mean of 2.34 Å, and in the relaxed one the same atoms lie at a mean of 2.20 Å. Either the calculation or the measurement may be at fault, since published coordinates are often much less sure than the cell."], "notes_on_the_results": {"notes": ["Relaxed Cu₂CoSnS₄: space group I-42m, 8 atoms in the primitive cell, 18.58 Å³ per atom, 4.84 g/cm³", "Neighbours: Cu has 4 S at 2.26 Å [CuS₄ tetrahedron, angles 107 to 114°]. Co has 4 S at 2.20 Å [CoS₄ tetrahedron, angles 102 to 113°]. Sn has 4 S at 2.48 Å [SnS₄ tetrahedron]. S has 1 Co at 2.20 Å, 2 Cu at 2.26 Å and 1 Sn at 2.48 Å. The shortest Cu–Co distance is 3.74 Å, Cu–Sn 3.74 Å, Cu–Cu 3.77 Å and Co–Sn 3.77 Å.", "Formation energy: −0.338 eV per atom, from fcc Cu (space group Fm-3m), ferromagnetic hcp Co (space group P6_3/mmc), white Sn (space group I4_1/amd; PBEsol puts this form 26 meV per atom lower than grey Sn) and orthorhombic S₈ (space group Fddd).", "Magnetism: antiferromagnetic, with no net moment. Spins are opposed in half of the Co–Co pairs at 5.33 Å and in half at 6.45 Å. The spins form alternating (101) layers, 4.7 Å apart. The moments within atomic spheres, whose radii are about 0.4 of each atom's shortest bond and so grow with it, are Cu ±0.04, Co ±1.75, S ±0.05 μB.", "This is the lowest state found from seven collinear starts. On the structure relaxed from parallel spins, rougher runs with fewer k-points give the states these energies in meV per Co, by the share of Co–Co pairs that are opposed: this order (half at 5.34 Å and half at 6.45 Å), −67; none at 5.34 Å and all at 6.45 Å, −67; all at 5.34 Å and half at 6.45 Å, −43; parallel, 0. With each relaxed and with the full k-points, this state lies 71 meV per Co below parallel spins. The list leaves out the state without moments, which lies at +289.", "By our own fit to the orders' energies, the couplings compete. So a non-collinear order, which this search leaves out, is likely to be lower.", "This order strains the crystal by up to 0.2% and shifts atoms by up to 0.02 Å, which is averaged out in the structure above.", "Band gap (PBEsol): none, as the valence and conduction bands overlap, by at least 0.05 eV. The density of states at the Fermi level, averaged over about 0.1 eV, is 0.14 per eV per atom."]}, "run_times": {"this_calculation": ["PBEsol single point, 11 runs: from 5 s (8 atoms, 75 k-points, spin-polarised) to 64 s (16 atoms, 128 k-points, spin-polarised, light settings) on 4 vCPUs, summing to 3.0 min.", "PBEsol single point, 4 runs (16 atoms, spin-polarised): from 9 s (128 k-points, light settings) to 28 s (300 k-points) on 16 vCPUs (AMD EPYC), summing to 64 s.", "PBEsol relaxation (8 atoms, 245 k-points, spin-polarised, 5 steps): 13 s on 4 vCPUs (AMD EPYC).", "PBEsol relaxation, 3 runs (spin-polarised): from 10 s (8 atoms, 245 k-points, 7 steps) to 43 s (16 atoms, 144 k-points, 5 steps) on 16 vCPUs, summing to 74 s.", "PBEsol single point with band energies, 3 runs (16 atoms, 300 k-points, spin-polarised): from 17 s (bands at 17 k-points) to 94 s (bands at 238 k-points) on 16 vCPUs, summing to 2.6 min.", "Together these used 92 vCPU-minutes."]}}